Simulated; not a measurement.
{"formula": "BaRuO3", "space_group": "R-3m", "property": "shifts of the vibrations at Γ with pressure", "method": {"name": "harmonic modes at Γ, from force constants by displacements in r²SCAN, in cells with 2% less and more volume, with the shape and atoms relaxed, in the same magnetic order", "program": "The DFT code, with our own scripts for the modes and their slopes", "known_error": "In our only test on a metal, Sb, the slope was nearly twice the measured one, while in 14 insulators without moments, half of 62 measured slopes, all under 10 cm⁻¹ per GPa, were met within 0.4."}, "notes": ["A Grüneisen parameter is −d ln ν/d ln V, and a slope is that times the frequency over the bulk modulus, both at zero pressure and 0 K.", "In our tests, two codes' Grüneisen parameters differed by up to 0.15 for lines above 170 cm⁻¹, and mostly by up to 0.4 for those from 90 to 150, and none under 90 was compared. For a line near 90 cm⁻¹ that pressure softens fast, they were −5.9 and −4.4.", "The magnetic order lowers the symmetry, and so splits some lines. Their means are given.", "The k-points can move a metal's low modes far: in our tests a denser mesh raised one by half in one metal, and made a large imaginary one real in another.", "Wavevectors q are in the reciprocal axes of the conventional cell.", "The remaining notes are on the crystal's structure and ground state.", "Without a U, r²SCAN can turn an insulating oxide or halide with moments into a metal.", "r²SCAN can give a metal moments that are too large, or that the real one lacks, and can choose the wrong order."], "caution": "Some of these results are doubtful; see the notes after them.", "structure": {"cell": {"a": 5.771, "c": 21.549}, "sites": [["Ba", "3a", 0, 0, 0], ["Ba", "6c", 0, 0, 0.218], ["Ru", "3b", 0, 0, 0.5], ["Ru", "6c", 0, 0, 0.3832], ["O", "9e", 0.5, 0, 0], ["O", "18h", 0.1563, 0.8437, 0.5584]], "relaxed_in": "r²SCAN", "starting_structure": "a calculated one from the Materials Project"}, "values": {"highest_mode_slope_cm-1_per_GPa": 3.1, "highest_mode_gruneisen_parameter": 0.58, "least_gruneisen_parameter_of_modes_from_50_cm-1": 0.21, "modes": [{"frequency_cm-1": 69, "symmetry": "Eu", "allowed_in": "infrared", "gruneisen_parameter": 0.6, "slope_cm-1_per_GPa": 0.4, "kinetic_energy_and_motion": "O 49%, Ba 31%, Ru 20%"}, {"frequency_cm-1": 71, "symmetry": "A2u", "allowed_in": "infrared", "gruneisen_parameter": 5.1, "slope_cm-1_per_GPa": 3.0, "kinetic_energy_and_motion": "Ba 63%, Ru 25%"}, {"frequency_cm-1": 86, "symmetry": "A2u", "allowed_in": "infrared", "gruneisen_parameter": 3.3, "slope_cm-1_per_GPa": 2.4, "kinetic_energy_and_motion": "Ba 88%"}, {"frequency_cm-1": 86, "symmetry": "A1g", "allowed_in": "Raman", "gruneisen_parameter": 2.5, "slope_cm-1_per_GPa": 1.8, "kinetic_energy_and_motion": "Ba 99%"}, {"frequency_cm-1": 102, "symmetry": "Eg", "allowed_in": "Raman", "gruneisen_parameter": 2.4, "slope_cm-1_per_GPa": 2.1, "kinetic_energy_and_motion": "Ba 98%"}, {"frequency_cm-1": 116, "symmetry": "Eu", "allowed_in": "infrared", "gruneisen_parameter": 2.2, "slope_cm-1_per_GPa": 2.1, "kinetic_energy_and_motion": "Ba 65%, O 25%"}, {"frequency_cm-1": 122, "symmetry": "Eu", "allowed_in": "infrared", "gruneisen_parameter": 3.2, "slope_cm-1_per_GPa": 3.2, "kinetic_energy_and_motion": "Ba 55%, Ru 30%"}, {"frequency_cm-1": 164, "symmetry": "A1u", "allowed_in": "neither Raman nor infrared", "gruneisen_parameter": 1.6, "slope_cm-1_per_GPa": 2.2, "kinetic_energy_and_motion": "O 100%"}, {"frequency_cm-1": 166, "symmetry": "A2u", "allowed_in": "infrared", "gruneisen_parameter": 4.1, "slope_cm-1_per_GPa": 5.7, "kinetic_energy_and_motion": "Ru 82%, O 17%"}, {"frequency_cm-1": 196, "symmetry": "A2g", "allowed_in": "neither Raman nor infrared", "gruneisen_parameter": 2.18, "slope_cm-1_per_GPa": 3.6, "kinetic_energy_and_motion": "O 100%"}, {"frequency_cm-1": 203, "symmetry": "Eg", "allowed_in": "Raman", "gruneisen_parameter": 1.74, "slope_cm-1_per_GPa": 3.0, "kinetic_energy_and_motion": "Ru 58%, O 40%"}, {"frequency_cm-1": 227, "symmetry": "Eu", "allowed_in": "infrared", "gruneisen_parameter": 0.21, "slope_cm-1_per_GPa": 0.4, "kinetic_energy_and_motion": "Ru 57%, O 43%"}, {"frequency_cm-1": 283, "symmetry": "A1g", "allowed_in": "Raman", "gruneisen_parameter": 1.86, "slope_cm-1_per_GPa": 4.4, "kinetic_energy_and_motion": "Ru 84%, O 15%"}, {"frequency_cm-1": 290, "symmetry": "Eg", "allowed_in": "Raman", "gruneisen_parameter": 0.79, "slope_cm-1_per_GPa": 1.9, "kinetic_energy_and_motion": "O 72%, Ru 28%"}, {"frequency_cm-1": 304, "symmetry": "A1u", "allowed_in": "neither Raman nor infrared", "gruneisen_parameter": 1.15, "slope_cm-1_per_GPa": 2.9, "kinetic_energy_and_motion": "O 100%"}, {"frequency_cm-1": 307, "symmetry": "Eu", "allowed_in": "infrared", "gruneisen_parameter": 0.75, "slope_cm-1_per_GPa": 1.9, "kinetic_energy_and_motion": "O 90%"}, {"frequency_cm-1": 310, "symmetry": "A2u", "allowed_in": "infrared", "gruneisen_parameter": 0.25, "slope_cm-1_per_GPa": 0.7, "kinetic_energy_and_motion": "O 88%"}, {"frequency_cm-1": 341, "symmetry": "Eu", "allowed_in": "infrared", "gruneisen_parameter": 0.53, "slope_cm-1_per_GPa": 1.5, "kinetic_energy_and_motion": "O 91%"}, {"frequency_cm-1": 395, "symmetry": "Eg", "allowed_in": "Raman", "gruneisen_parameter": 1.13, "slope_cm-1_per_GPa": 3.8, "kinetic_energy_and_motion": "O 100%; stretches Ru–O"}, {"frequency_cm-1": 407, "symmetry": "Eu", "allowed_in": "infrared", "gruneisen_parameter": 1.05, "slope_cm-1_per_GPa": 3.6, "kinetic_energy_and_motion": "O 94%; stretches Ru–O"}, {"frequency_cm-1": 425, "symmetry": "A2u", "allowed_in": "infrared", "gruneisen_parameter": 1.11, "slope_cm-1_per_GPa": 4.0, "kinetic_energy_and_motion": "O 79%, Ru 21%; stretches Ru–O"}, {"frequency_cm-1": 499, "symmetry": "A1g", "allowed_in": "Raman", "gruneisen_parameter": 0.75, "slope_cm-1_per_GPa": 3.2, "kinetic_energy_and_motion": "O 86%; stretches Ru–O"}, {"frequency_cm-1": 530, "symmetry": "Eg", "allowed_in": "Raman", "gruneisen_parameter": 0.74, "slope_cm-1_per_GPa": 3.3, "kinetic_energy_and_motion": "O 87%; stretches Ru–O"}, {"frequency_cm-1": 547, "symmetry": "Eu", "allowed_in": "infrared", "gruneisen_parameter": 0.91, "slope_cm-1_per_GPa": 4.2, "kinetic_energy_and_motion": "O 78%, Ru 22%; stretches Ru–O"}, {"frequency_cm-1": 587, "symmetry": "A2u", "allowed_in": "infrared", "gruneisen_parameter": 1.59, "slope_cm-1_per_GPa": 7.8, "kinetic_energy_and_motion": "O 87%; stretches Ru–O"}, {"frequency_cm-1": 606, "symmetry": "Eu", "allowed_in": "infrared", "gruneisen_parameter": 2.16, "slope_cm-1_per_GPa": 11.0, "kinetic_energy_and_motion": "O 98%; stretches Ru–O"}, {"frequency_cm-1": 612, "symmetry": "A2u", "allowed_in": "infrared", "gruneisen_parameter": 1.39, "slope_cm-1_per_GPa": 7.1, "kinetic_energy_and_motion": "O 95%; stretches Ru–O"}, {"frequency_cm-1": 639, "symmetry": "A1g", "allowed_in": "Raman", "gruneisen_parameter": 0.58, "slope_cm-1_per_GPa": 3.1, "kinetic_energy_and_motion": "O 98%; stretches Ru–O"}], "bulk_modulus_GPa": 119, "percent_change_of_axes_for_1_percent_of_volume": {"a": 0.36, "c": 0.27}}, "ground_state": {"method": "r²SCAN", "program": "dft", "energy_above_hull_meV_per_atom": 0, "magnetic_order": "ferrimagnetic", "kind_of_order_is_decided_in_this_method": false}, "notes_on_the_results": {"notes": ["If it's really a metal, free electrons largely hide the infrared lines.", "Its harmonic spectrum, by frozen waves, has a mode of 185i cm⁻¹ at q = (0, 1/2, 1), so the crystal may distort at 0 K, and all of this is for the undistorted structure. r²SCAN can invent an imaginary mode in a magnetic metal: in our test it gave a stable ferromagnet (hcp Co) a large one, in two programs.", "The remaining notes are on the crystal's structure and ground state.", "The magnetic order is undecided, since the states that were compared may fill their orbitals differently.", "A distortion to a lower symmetry strains the crystal by up to 0.5% and shifts atoms by up to 0.03 Å, which is averaged out in the structure that is given.", "The ground state leaves out spin–orbit coupling, which is strong on Ru, and can change or remove the moments, and with them the order and any gap."]}, "run_times": {"this_property": ["r²SCAN relaxation in a fixed cell, 7 runs (15 atoms, 486 k-points, spin-polarised): from 48 s (2 steps) to 2.2 min (6 steps) on 16 vCPUs (AMD EPYC), summing to 10 min.", "r²SCAN finite-difference Γ-point phonons with their ground state, 3 runs (15 atoms, 486 k-points, spin-polarised): 43 to 46 min each on 16 vCPUs (AMD EPYC), summing to 2.2 h.", "Together these used 38 vCPU-hours."]}}